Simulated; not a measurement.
{"formula": "K2Pb(OH)6", "space_group": "R-3", "property": "point defect", "of": {"defect": "V on Pb's site"}, "method": {"name": "r²SCAN supercell at one k-point, searched from several starting structures in PBEsol, corrected for its size, and set against HSE06's band edges", "program": "VASP 6.6.1, with our DFT code for the band edges and the permittivity, and pydefect 0.10.1 for the correction", "known_error": "Twenty-nine levels of Ti to Cu, nearly all in tetrahedral semiconductors, were 0.2 eV from measured ones on average, but both in gaps of over 3.5 eV were 0.8 too high; formation energies were 0.5 eV off for Schottky and Frenkel pairs, nearly all in halides, and a like calculation of neutral oxygen vacancies was 0.8 eV off."}, "notes": ["Charges from +1 to −3 were calculated, in a supercell of 105 atoms whose images lie 11.0 Å apart. There, at one mean-value k-point, away from Γ, VASP relaxed 27 defect structures with PBEsol, and then, with r²SCAN, the best at each charge that the defect held. A relaxation stops, often at its first step in the second functional, once it is predicted to gain under 4 meV more in the first or 8 meV in the second, and that gain is counted. One that runs out of steps may have up to 50 meV left. The size correction (after Kumagai and Oba) uses a static permittivity of 7.0 to 7.9 by axis.", "Only the nearest neighbours are listed, so longer bonds may be left out.", "The remaining notes are on the crystal's structure and ground state.", "The gap in r²SCAN is typically 20 to 30% too narrow, by our tests."], "caution": "Some of these results are doubtful; see the notes after them.", "structure": {"cell": {"a": 6.641, "c": 12.839}, "sites": [["K", "6c", 0, 0, 0.2875], ["Pb", "3a", 0, 0, 0], ["O", "18f", 0.0293, 0.4472, 0.762], ["H", "18f", 0.0018, 0.449, 0.1953]], "relaxed_in": "r²SCAN", "starting_structure": "a calculated one from the Materials Project"}, "values": {"stable_charges": null, "transition_levels": null}, "ground_state": {"method": "r²SCAN", "program": "our DFT code", "energy_above_hull_meV_per_atom": 0, "magnetic_order": "none"}, "notes_on_the_results": {"notes": ["The band edges are HSE06's, by our DFT code, 3.8 eV apart. Aligned by the mean electrostatic potential, HSE06's valence-band top lies 0.69 eV below r²SCAN's, and its conduction-band bottom 0.31 eV above r²SCAN's, whose gap is 2.79 eV with the supercell's settings. These values leave out spin–orbit coupling, which hardly changes the ground state's gap. Unless it is said below, a deep level stays put while those edges move, so its depth changes by that edge's shift.", "The defect's levels aren't settled, since at a charge of 0, −1, −2 and −3 a run didn't finish or didn't settle.", "The study goes on without counting those runs of the defect, so none of the numbers below is settled. As the Fermi level rises through the gap, the defect's charge goes from +1 to 0, then −3. (+1/0) lies 1.94 eV above the valence-band top and 1.85 eV below the conduction-band bottom: its electron traps itself on a single V (one with 6 O neighbours). That comes from the closed shell's own orbital, counted from the band edge, which avoids the self-interaction that spreads such a carrier. This level moves with that edge, so HSE06's shift is no part of its depth. (0/−3) isn't settled: it comes out 3.71 eV above the valence-band top and 0.08 eV below the conduction-band bottom, but would move towards the trapped electron's level by as much as that one is too deep, divided by its change of charge. The crossing (+1/−3) doesn't depend on that, and lies 3.27 eV above the valence-band top. A missing state could only deepen the donor level.", "At a charge of +1, it has 6 O at 1.89 Å and 6 H at 2.49 Å, where Pb had 6 O at 2.18 Å and 6 H at 2.64 Å. At a charge of −3, it has 6 O at 1.71 to 2.14 Å and 6 H at 2.47 to 2.83 Å, where Pb had 6 O at 2.18 Å and 6 H at 2.64 Å, and 2 O atoms have moved 0.9 to 1.0 Å off their sites. At a charge of 0 the defect has the trapped electron. 82% of its orbital is on one V. The V's 6 bonds to O, of 1.89 Å, lengthen by between 0.02 and 0.08 Å.", "Formation energy, not settled: 1.38 eV with the Fermi level in mid-gap (−0.52 eV at the valence-band top and 1.17 eV at the conduction-band bottom), with chemical potentials, counted from the elements at 0 K, of −7.97 eV for V and −1.62 eV for Pb, in equilibrium with solid KOH·H₂O from the Materials Project, solid PbO from the Materials Project, solid Pb₃O₂(OH)₂ from the Materials Project and solid KPbVO₄ from the Materials Project. By these energies the crystal can't form from H₂ and O₂ at 1000 K and 1 bar (−0.71 eV for H and −1.10 eV for O), so the growth that needs the least of those gases is taken, whether or not it is the best. Where the energy is below zero, the defect would form until it had moved the Fermi level.", "At a charge of 0 the defect can capture a hole from the valence-band top, which frees 1.94 eV. Its luminescence isn't settled, since its levels aren't, so these numbers are only for information. The atoms then move, by 1.9 amu^½ Å in mass-weighted distance, and give 0.85 eV to phonons, so the emission peaks at 1.09 eV. Of that relaxation, 0.40 eV is the correction for the cell's size, mostly for the ions' polarisation beyond it. The motion and its forces are only those within the cell. By the forces that set off that motion, the phonons' mean energy is 124 meV, and so the Huang–Rhys factor is 6.8. That makes the band 0.77 eV wide at half its height in the cold, and 0.77 eV at 300 K. The two states' parabolas cross 0.35 eV up, which is the classical barrier to capture without light. Any error in HSE06's gap passes into these energies.", "At a charge of 0, −1, −2 and −3 at least one starting structure didn't settle, or rearranged the whole cell, and is left out. Where V has a partly filled d or f shell, its levels are less sure, since r²SCAN misplaces such a shell."]}, "run_times": {"this_property": ["Our DFT code, r²SCAN single point (15 atoms, 4×4×4 k-mesh): 5 s on 4 vCPUs (Intel Xeon).", "Our DFT code, HSE06 single point (15 atoms, 4×4×4 k-mesh): 23 s on 16 vCPUs (Intel Xeon).", "Our DFT code, r²SCAN single point with band energies (15 atoms, 5×5×5 k-mesh, bands at 4 k-points): 9 s on 4 vCPUs (Intel Xeon).", "Our DFT code, r²SCAN DFPT Γ-point phonons, permittivity and Born charges with their ground state (15 atoms, 80 k-points, further k-points of its own for the field's response): 22 s on 16 vCPUs (AMD EPYC).", "pydefect, finite-size charge corrections, 29 runs: 2 to 4 s each on 4 vCPUs (AMD EPYC), summing to 82 s.", "Its runs, timed or not, include those on the perfect crystal, and any on an element, but not those behind its hull of competing phases."]}}